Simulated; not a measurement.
{"formula": "BiCu3O2(SeO3)2Cl", "space_group": "Pmn2_1", "property": "the electronic and static permittivities, Born charges and optical vibrations at Γ", "method": {"name": "the dielectric response, starting from the crystal as relaxed in LDA", "program": "Our DFT code and perhaps", "run_in": "LDA", "as_run": ["Our DFT code calculated the response to a field by perturbation theory in LDA, for the relaxed crystal, in its magnetic order."], "by_quantity": ["birefringence: LDA, of the electrons alone, at long wavelengths; in size", "refractive index: LDA, of the electrons alone, at long wavelengths"], "in_general": "Perturbation theory gives the electronic permittivity and, except in most magnets, the Born charges. Where it can't take the ground state's functional, another stands in. Harmonic vibrations give the ions' part. Against measurements, r²SCAN's electronic permittivity was typically 5% off (HSE06's 2%), at worst 31% high or 66% low, and the top frequency 3%. Across 120 crystals, r²SCAN's static permittivity was typically 4% off below 20, and 21% above. Our DFT code gives the electrons' response and force constants. A repeat uses VASP. Our own scripts take slopes where runs give only forces or Berry phases, impose symmetry and sum rules, find the modes, and apply Gonze and Lee's formulas."}, "caution": "Some of these results are doubtful; see the notes after them.", "structure": {"cell": {"a": 6.227, "b": 7.067, "c": 9.569}, "sites": [["Bi", "2a", 0, 0.2472, 0], ["Cu", "2a", 0, 0.7083, 0.0023], ["Cu", "4b", 0.2402, 0.4883, 0.2612], ["Se", "2a", 0, 0.8955, 0.3074], ["Se", "2a", 0, 0.8998, 0.6943], ["Cl", "2a", 0, 0.3486, 0.4637], ["O", "2a", 0, 0.5131, 0.1388], ["O", "2a", 0, 0.5153, 0.8671], ["O", "2a", 0, 0.9162, 0.1308], ["O", "2a", 0, 0.9163, 0.8707], ["O", "4b", 0.212, 0.7493, 0.6669], ["O", "4b", 0.2151, 0.7461, 0.3307]], "relaxed_in": "LDA", "starting_structure": "a measured one from the Crystallography Open Database"}, "values": {"electronic_permittivity": 9.1, "static_permittivity": null, "refractive_index": 3.017, "birefringence": 0.843, "lowest_optical_vibration_at_Γ_in_cm⁻¹": null, "highest_vibration_at_Γ_without_the_longitudinal_shift_in_cm⁻¹": null, "highest_vibration_at_Γ_with_the_longitudinal_shift_in_cm⁻¹": null}, "notes_on_the_results": {"notes": ["Our DFT code calculated the response to a field by perturbation theory in LDA, for the relaxed crystal, in its magnetic order.", "Electronic permittivity ε∞, with the ions held: 8.88 along a, 6.68 along b and 11.74 along c, with a mean of 9.10. Well below the gap and above the vibrations, the mean gives a refractive index of 3.017, and the birefringence is 0.843. In LDA, whose gaps are usually too narrow, the least direct gap is only 0.44 eV, and spin–orbit coupling is left out, so the index and the figures that follow from it may be far off.", "Born charges in e, as means over directions, with their range over an element's sites: Bi +5.04, Cu +1.56 to +1.57, Se +2.78 to +2.79, Cl −1.50, O −1.96 to −1.28.", "The run for the vibrations at Γ was stopped at our time limit, so neither they nor the static permittivity are given."], "on_the_method": {"caveats": ["In LDA, whose gaps are usually too narrow, the least direct gap is only 0.44 eV, and spin–orbit coupling is left out, so the index and the figures that follow from it may be far off."]}}, "run_times": {"this_calculation": ["Our DFT code, LDA DFPT Γ-point phonons, permittivity and Born charges with their ground state, unfinished (60 atoms, 48 k-points, spin-polarised): 20 h on 32 vCPUs (Intel Xeon).", "Our DFT code, LDA DFPT permittivity and Born charges with their ground state (60 atoms, 48 k-points, 192-point k-mesh for the field's response in a reduced basis, spin-polarised): 33 min on 32 vCPUs (AMD EPYC).", "Together these used 658 vCPU-hours."]}}